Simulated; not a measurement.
{"material": "amorphous HfMgO₃ on monolayer WSe₂", "family": "amorphous insulators on monolayer channels", "design": {"channel": "WSe2", "host": "Hf", "guest": "Mg", "share": 0.5, "nitrogen": 0}, "what": "one cell of amorphous HfMgO₃", "formula": "Hf22Mg22O66", "method": "Quenched from the melt with the learned potential PET-MAD, which also gave the vibrations, and relaxed with its cell in r²SCAN (our DFT code). The gap with vibrations is from one snapshot, so its difference from the gap at rest is noisy. A gap is at Γ. It passes over one filled level for every 20 anions, and up to as many empty ones that are spread over fewer than ten atoms. The optical permittivity is from r²SCAN in VASP.", "check_against_measurements": {"summary": "This method failed its check, against 20 barriers for holes by photoemission on MoS₂ and WS₂ of one or more layers. A change of insulator was 1.31 eV off (root mean square), where 0.5 was allowed and predicting no change gives 1.28. The values were 1.0 eV off, and the worst, one each of TiO₂ and ZnO, 2.5 eV. Three changes of channel on silica were 0.95 eV off, against 0.57. Six conduction edges by internal photoemission were from 0.4 eV too low to 1.4 eV too high. These figures are from before hydrogen was tethered to the anions in the melt. The channel's gap, which the barrier for electrons subtracts, is unchecked, as are the density, the permittivity and the bonds.", "properties": {}}, "caveats": ["By our own rule, a cell is partly crystallised if its cations' strongest Bragg peak is over half a perfect crystal's. Glassy ones have 0.15 to 0.4 of it, and some lie between.", "The hybrid's gaps of these glasses can miss those of real films by about 2 eV either way. Silica's is 9.9 eV against a measured 8.9 (Afanas'ev and Stesmans, 2000)."], "quench_ps": 14.1, "partly_crystallised": false, "density_g_cm3": 6.785, "optical_permittivity_zz": 3.574, "gap_ev": {"r2scan": 4.531, "hse06": 5.53, "dielectric_dependent_pbe0": 6.549, "dielectric_dependent_pbe0_with_vibrations": 6.307}, "cations": {"Hf": {"anions_around": 6.091, "median_bond_angstrom": 2.091}, "Mg": {"anions_around": 4.864, "median_bond_angstrom": 2.038}}, "largest_force_left_ev_angstrom": 0.461, "structure_from_learned_potential": {"lattice_angstrom": [[11.068, 0.0, 0.0], [0.0, 11.068, 0.0], [0.0, 0.0, 11.068]], "sites_fractional": [["O", 0.1862, 0.0045, 0.6622], ["Mg", 0.2705, 0.9685, 0.8218], ["O", 0.437, 0.6698, 0.9219], ["O", 0.3867, 0.879, 0.4621], ["O", 0.3663, 0.3672, 0.8204], ["Mg", 0.3232, 0.0253, 0.5428], ["Mg", 0.0208, 0.3793, 0.2832], ["Mg", 0.7392, 0.9829, 0.9281], ["Hf", 0.5468, 0.7809, 0.4559], ["O", 0.712, 0.3744, 0.1214], ["Hf", 0.2626, 0.5401, 0.2039], ["O", 0.6779, 0.6319, 0.4562], ["O", 0.1187, 0.6322, 0.9296], ["O", 0.6044, 0.684, 0.0915], ["O", 0.5687, 0.9019, 0.9262], ["O", 0.4076, 0.3464, 0.4979], ["Hf", 0.2173, 0.4306, 0.7171], ["O", 0.1729, 0.7706, 0.537], ["Mg", 0.19, 0.8626, 0.1104], ["O", 0.2652, 0.132, 0.403], ["Hf", 0.7995, 0.2285, 0.179], ["Hf", 0.303, 0.2717, 0.0092], ["Hf", 0.0068, 0.1576, 0.9769], ["O", 0.0293, 0.7772, 0.0944], ["O", 0.6222, 0.4804, 0.9156], ["O", 0.4613, 0.978, 0.1408], ["O", 0.9565, 0.5286, 0.3811], ["Hf", 0.564, 0.2364, 0.4897], ["O", 0.615, 0.3727, 0.3772], ["O", 0.0621, 0.2273, 0.3967], ["Mg", 0.7133, 0.7462, 0.218], ["Hf", 0.9149, 0.9239, 0.132], ["O", 0.4733, 0.3264, 0.0406], ["O", 0.5674, 0.8298, 0.2824], ["O", 0.7644, 0.102, 0.3108], ["Mg", 0.3662, 0.0568, 0.2737], ["O", 0.3672, 0.8264, 0.7472], ["Hf", 0.4683, 0.2231, 0.7583], ["O", 0.463, 0.1138, 0.6152], ["O", 0.1218, 0.8333, 0.8114], ["Hf", 0.1241, 0.1103, 0.2579], ["O", 0.7988, 0.5871, 0.2127], ["O", 0.0579, 0.4425, 0.7831], ["O", 0.7323, 0.8666, 0.4823], ["Mg", 0.5431, 0.3618, 0.2025], ["Hf", 0.975, 0.6389, 0.2322], ["Hf", 0.4667, 0.7948, 0.0874], ["Hf", 0.6207, 0.0132, 0.2401], ["O", 0.841, 0.1098, 0.0364], ["O", 0.7964, 0.3284, 0.8479], ["O", 0.428, 0.4908, 0.2504], ["Mg", 0.083, 0.6217, 0.4735], ["O", 0.7457, 0.0261, 0.7551], ["Hf", 0.2626, 0.7139, 0.8665], ["Mg", 0.2568, 0.8006, 0.3608], ["O", 0.1491, 0.6629, 0.311], ["O", 0.3036, 0.862, 0.9767], ["O", 0.7309, 0.9162, 0.1292], ["Mg", 0.4847, 0.495, 0.4195], ["O", 0.2843, 0.6008, 0.7224], ["O", 0.9655, 0.0073, 0.5452], ["O", 0.2782, 0.4658, 0.0344], ["O", 0.2027, 0.4037, 0.3107], ["Mg", 0.329, 0.7291, 0.6], ["Hf", 0.7642, 0.5065, 0.8076], ["O", 0.6253, 0.1542, 0.124], ["O", 0.9926, 0.2384, 0.1573], ["O", 0.208, 0.26, 0.6399], ["O", 0.0789, 0.0216, 0.0734], ["O", 0.4294, 0.6464, 0.4823], ["Mg", 0.6439, 0.3055, 0.969], ["O", 0.5926, 0.1673, 0.8718], ["Hf", 0.0531, 0.8642, 0.635], ["Mg", 0.7158, 0.5484, 0.0635], ["O", 0.9699, 0.0205, 0.2998], ["O", 0.9647, 0.136, 0.8044], ["Mg", 0.0705, 0.1439, 0.6606], ["O", 0.0551, 0.5033, 0.1431], ["O", 0.611, 0.299, 0.668], ["O", 0.6766, 0.663, 0.7498], ["Mg", 0.5013, 0.0692, 0.9922], ["Mg", 0.4471, 0.4876, 0.9463], ["O", 0.5164, 0.1095, 0.3627], ["O", 0.8801, 0.801, 0.2654], ["Hf", 0.9709, 0.7414, 0.8993], ["O", 0.326, 0.7234, 0.1756], ["Mg", 0.0867, 0.4647, 0.9714], ["O", 0.726, 0.144, 0.5399], ["O", 0.9479, 0.7497, 0.5096], ["O", 0.1423, 0.4648, 0.5493], ["O", 0.2734, 0.1763, 0.1579], ["O", 0.9103, 0.7736, 0.7288], ["Hf", 0.5401, 0.7781, 0.8013], ["Hf", 0.8918, 0.1593, 0.4398], ["Mg", 0.8953, 0.8906, 0.4132], ["Hf", 0.7899, 0.1947, 0.7234], ["O", 0.5743, 0.836, 0.6331], ["Hf", 0.787, 0.7039, 0.5902], ["O", 0.883, 0.8859, 0.9534], ["Mg", 0.7734, 0.4851, 0.3652], ["O", 0.9234, 0.2543, 0.6011], ["O", 0.1297, 0.2882, 0.9548], ["O", 0.3526, 0.1255, 0.8931], ["Mg", 0.9765, 0.4228, 0.6188], ["Hf", 0.2335, 0.3055, 0.4598], ["O", 0.8386, 0.5292, 0.6367], ["O", 0.2159, 0.9477, 0.2638], ["Mg", 0.6724, 0.9822, 0.6043], ["O", 0.8568, 0.5933, 0.9338], ["O", 0.8518, 0.3142, 0.3378]]}, "structure_after_r2scan": {"lattice_angstrom": [[11.2, -0.14, 0.075], [-0.14, 10.992, -0.01], [0.075, -0.01, 10.972]], "sites_fractional": [["O", 0.2183, 0.9775, 0.6748], ["Mg", 0.2518, 0.9332, 0.8449], ["O", 0.4532, 0.6749, 0.9175], ["O", 0.4112, 0.903, 0.443], ["O", 0.344, 0.3823, 0.8397], ["Mg", 0.3793, 0.9867, 0.5981], ["Mg", 0.036, 0.3869, 0.2797], ["Mg", 0.742, 0.9878, 0.9371], ["Hf", 0.5694, 0.806, 0.476], ["O", 0.6838, 0.3719, 0.1172], ["Hf", 0.2719, 0.5602, 0.2154], ["O", 0.6902, 0.6507, 0.4305], ["O", 0.0951, 0.5698, 0.8832], ["O", 0.5985, 0.6809, 0.1168], ["O", 0.5661, 0.9027, 0.9181], ["O", 0.4114, 0.3587, 0.5107], ["Hf", 0.1672, 0.4186, 0.7597], ["O", 0.1966, 0.7478, 0.538], ["Mg", 0.1888, 0.8541, 0.1322], ["O", 0.2727, 0.1519, 0.3982], ["Hf", 0.7987, 0.2395, 0.1285], ["Hf", 0.3103, 0.2564, 0.9814], ["Hf", 0.0553, 0.1555, 0.9996], ["O", 0.0294, 0.7567, 0.0807], ["O", 0.6024, 0.4816, 0.9186], ["O", 0.4607, 0.9685, 0.1372], ["O", 0.9575, 0.5219, 0.3865], ["Hf", 0.565, 0.2312, 0.4614], ["O", 0.6234, 0.3869, 0.3805], ["O", 0.0632, 0.2424, 0.3951], ["Mg", 0.7154, 0.7412, 0.2404], ["Hf", 0.9156, 0.911, 0.1117], ["O", 0.4433, 0.3385, 0.0674], ["O", 0.6144, 0.8728, 0.3155], ["O", 0.7617, 0.1225, 0.265], ["Mg", 0.3821, 0.0258, 0.3135], ["O", 0.3608, 0.8009, 0.7533], ["Hf", 0.44, 0.2902, 0.7088], ["O", 0.474, 0.1427, 0.6019], ["O", 0.123, 0.8002, 0.8236], ["Hf", 0.136, 0.1021, 0.2823], ["O", 0.8098, 0.5874, 0.1987], ["O", 0.9896, 0.373, 0.7654], ["O", 0.7542, 0.8642, 0.5293], ["Mg", 0.5308, 0.3734, 0.2161], ["Hf", 0.9791, 0.6439, 0.2355], ["Hf", 0.4638, 0.7835, 0.0788], ["Hf", 0.6257, 0.0198, 0.2054], ["O", 0.8809, 0.0888, 0.0305], ["O", 0.7625, 0.3159, 0.857], ["O", 0.4287, 0.5044, 0.2729], ["Mg", 0.0958, 0.6078, 0.4692], ["O", 0.7673, 0.0649, 0.7734], ["Hf", 0.255, 0.6759, 0.887], ["Mg", 0.2756, 0.799, 0.377], ["O", 0.1508, 0.6784, 0.3078], ["O", 0.2933, 0.829, 0.9927], ["O", 0.7325, 0.9096, 0.1156], ["Mg", 0.5072, 0.5138, 0.4353], ["O", 0.2772, 0.5707, 0.7377], ["O", 0.005, 0.9851, 0.5673], ["O", 0.2896, 0.5582, 0.0339], ["O", 0.2046, 0.4327, 0.3362], ["Mg", 0.329, 0.6854, 0.6201], ["Hf", 0.7172, 0.4815, 0.7803], ["O", 0.6441, 0.1315, 0.0462], ["O", 0.9617, 0.297, 0.073], ["O", 0.2273, 0.2623, 0.6573], ["O", 0.081, 0.001, 0.104], ["O", 0.4566, 0.6645, 0.509], ["Mg", 0.6037, 0.2976, 0.962], ["O", 0.4814, 0.2012, 0.8639], ["Hf", 0.0747, 0.8385, 0.6387], ["Mg", 0.7094, 0.5491, 0.0542], ["O", 0.9639, 0.0396, 0.3227], ["O", 0.0259, 0.1249, 0.82], ["Mg", 0.1106, 0.111, 0.6553], ["O", 0.067, 0.5109, 0.1495], ["O", 0.5896, 0.382, 0.6813], ["O", 0.6676, 0.6722, 0.7215], ["Mg", 0.4809, 0.0529, 0.9681], ["Mg", 0.4386, 0.4974, 0.9599], ["O", 0.5168, 0.1496, 0.3105], ["O", 0.889, 0.8096, 0.2682], ["Hf", 0.9603, 0.7085, 0.8928], ["O", 0.3494, 0.7374, 0.2139], ["Mg", 0.022, 0.4431, 0.9883], ["O", 0.7104, 0.1394, 0.4976], ["O", 0.9693, 0.7406, 0.5004], ["O", 0.1293, 0.4579, 0.5724], ["O", 0.1905, 0.2076, 0.1381], ["O", 0.9236, 0.7464, 0.7203], ["Hf", 0.537, 0.7832, 0.7881], ["Hf", 0.8772, 0.1781, 0.4083], ["Mg", 0.9129, 0.895, 0.4278], ["Hf", 0.8765, 0.2109, 0.7654], ["O", 0.5514, 0.9, 0.6408], ["Hf", 0.8071, 0.69, 0.5803], ["O", 0.8722, 0.8564, 0.9426], ["Mg", 0.7778, 0.4836, 0.3471], ["O", 0.9064, 0.2381, 0.5855], ["O", 0.1476, 0.3153, 0.9299], ["O", 0.289, 0.0827, 0.9387], ["Mg", 0.9575, 0.4136, 0.5874], ["Hf", 0.2358, 0.3197, 0.4712], ["O", 0.8196, 0.5109, 0.6204], ["O", 0.222, 0.9446, 0.2852], ["Mg", 0.6978, 0.0089, 0.6248], ["O", 0.84, 0.5675, 0.9161], ["O", 0.8622, 0.3205, 0.297]]}, "run_times": ["r²SCAN and HSE06 on the channel in our DFT code, 2 runs (3 to 12 atoms): 24 to 45 s each on 16 vCPUs (AMD EPYC, Intel Xeon).", "melt, quench and vibrations of the glass with PET-MAD, 6 runs (110 atoms): 1,648 to 2,528 s each on 4 vCPUs (AMD EPYC).", "r²SCAN relaxation of the glass in our DFT code, 6 runs (110 atoms): 123 to 495 s each on 16 vCPUs (AMD EPYC, Intel Xeon).", "levels of the glass in our DFT code, once with HSE06 and twice with dielectric-dependent PBE0, 6 runs (110 atoms): 381 to 506 s each on 16 vCPUs (AMD EPYC).", "melt and quench of the film with PET-MAD, 16 runs (142 atoms): 811 to 3,202 s each on 4 vCPUs (AMD EPYC, Intel Xeon).", "relaxation of the sheet on the film with PET-MAD and D3, 16 runs (178 atoms): 383 to 1,352 s each on 4 vCPUs (AMD EPYC).", "r²SCAN+rVV10 relaxation of the stack in our DFT code, 16 runs (178 atoms): 99 to 812 s each on 16 vCPUs (AMD EPYC, Intel Xeon)."]}